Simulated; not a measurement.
{"formula": "Hg2TaF6", "space_group": "Cmmm", "property": "electric field gradients and quadrupole couplings", "method": {"name": "r²SCAN+rVV10", "program": "dft", "known_error": "These runs use's own PAW data, which differ from the ground state's."}, "notes": ["The gradients are for atoms at rest. Vzz is the tensor's principal value of largest size. A coupling is the size of eQVzz/h, for the isotope's tabulated quadrupole moment Q (Stone, IAEA, INDC(NDS)-0833, 2021). A site's number counts its element's sites in the structure's order.", "Spin–orbit coupling is left out, which can move the gradients at and beside Hg and Ta. In our tests it moved some heavy elements' by next to nothing, and Bi's in Bi₂Se₃ by over half.", "We haven't compared a gradient at Hg with measurement, so the known error doesn't cover it."], "caution": "Some of these results are doubtful; see the notes after them.", "values": {"sites": {"Hg": {"Vzz_1e21_V_per_m2": -24.0, "asymmetry": 0.0, "Vzz_axis": "along a", "isotope": "201Hg", "quadrupole_coupling_size_MHz": 225, "highest_NQR_line_MHz": 112}, "Ta": {"Vzz_1e21_V_per_m2": 5.44, "asymmetry": 0.01, "isotope": "181Ta", "quadrupole_coupling_size_MHz": 417, "highest_NQR_line_MHz": 89.3}, "F1": {"Vzz_1e21_V_per_m2": 3.18, "asymmetry": 0.71}, "F2": {"Vzz_1e21_V_per_m2": 3.96, "asymmetry": 0.37}}}, "structure": {"cell": {"a": 5.319, "b": 9.477, "c": 5.855}, "sites": [["Hg", "4i", 0, 0.2198, 0], ["Ta", "2c", 0.5, 0, 0.5], ["F", "4j", 0, 0.2992, 0.5], ["F", "8o", 0.2505, 0, 0.2659]], "relaxed_in": "r²SCAN+rVV10", "starting_structure": "a guess, made by putting other elements into another crystal's structure, and relaxing or resizing it with learned potentials"}, "ground_state": {"method": "r²SCAN+rVV10", "program": "dft", "energy_above_hull_meV_per_atom": 0, "magnetic_order": "none"}, "notes_on_the_results": {"notes": ["At Ta, F1 and F2, a coarser mesh of k-points may change the gradient by up to a quarter, or by 0.04 × 10²¹ V/m² where it is small.", "The remaining notes are on the crystal's structure and ground state.", "Learned potentials relaxed some other structures of this formula and put them higher, and DFT didn't calculate them, so one may still be lower."]}, "run_times": {"this_property": ["r²SCAN+rVV10 single point with electric field gradients (9 atoms, 3,072 k-points): 31 s on 4 vCPUs (AMD EPYC).", "r²SCAN+rVV10 single point with electric field gradients on a coarser k-mesh as a check (9 atoms, 1,344 k-points): 65 s on 4 vCPUs (Intel Xeon).", "Together these used 6.4 vCPU-minutes."]}}